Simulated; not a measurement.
{"formula": "MgS", "space_group": "R3m", "property": "point defect", "of": {"defect": "interstitial S"}, "method": {"name": "r²SCAN supercell at one k-point, searched from several starting structures in PBEsol, corrected for its size, and set against HSE06's band edges", "program": "VASP 6.6.1, with our DFT code for the band edges and the permittivity, and pydefect 0.10.1 for the correction"}, "notes": ["Charges from +4 to −2 were calculated, in a supercell of 48 atoms whose images lie 10.6 Å apart. There, at one mean-value k-point, away from Γ, VASP relaxed 29 defect structures with PBEsol, and then, with r²SCAN, the best at each charge that the defect held. A relaxation stops, often at its first step in the second functional, once it is predicted to gain under 4 meV more in the first or 8 meV in the second, and that gain is counted. One that runs out of steps may have up to 50 meV left. The size correction (after Kumagai and Oba) uses a static permittivity of 6.2 to 6.5 by axis.", "Aligned by the mean electrostatic potential, HSE06's valence-band top lies 0.44 eV below r²SCAN's, and its conduction-band bottom 0.04 eV below r²SCAN's, whose gap is 4.13 eV with the supercell's settings. Unless it is said below, a deep level stays put while those edges move, so its depth changes by that edge's shift.", "The remaining notes are on the crystal's structure and ground state.", "The gap in r²SCAN is typically 20 to 30% too narrow, by our tests."], "caution": "Some of these results are doubtful; see the notes after them.", "structure": {"cell": {"a": 4.019, "c": 29.198}, "sites": [["Mg", "3a", 0, 0, 0], ["Mg", "3a", 0, 0, 0.2217], ["Mg", "3a", 0, 0, 0.4442], ["S", "3a", 0, 0, 0.084], ["S", "3a", 0, 0, 0.306], ["S", "3a", 0, 0, 0.5282]], "relaxed_in": "r²SCAN", "starting_structure": "a calculated one from the Alexandria database"}, "values": {"host_band_gap_eV": 4.53, "stable_charges": [2, 1, 0, -2], "transition_levels": [{"charges": "+2/+1", "above_valence_band_eV": 0.47, "below_conduction_band_eV": 4.06}, {"charges": "+1/0", "above_valence_band_eV": 0.88, "below_conduction_band_eV": 3.66}, {"charges": "0/-2", "above_valence_band_eV": 3.24, "below_conduction_band_eV": 1.29}], "formation_energy_with_fermi_level_at_valence_band_top_eV": {"+4": 1.06, "+3": 0.6, "+2": 0.12, "+1": 0.58, "0": 1.46, "-1": 5.16, "-2": 7.93}, "formation_energy_with_fermi_level_in_mid_gap_eV": 1.46, "growth_for_these_energies": {"favours_the_defect": "most", "chemical_potentials_from_elements_at_0_K_eV": {"S": -0.04}, "in_equilibrium_with": ["solid MgS₂ (structure by analogy)"]}, "opposite_growth": {"chemical_potentials_from_elements_at_0_K_eV": {"S": -3.3}, "in_equilibrium_with": ["elemental Mg"], "adds_to_formation_energy_eV": 3.27}, "unpaired_electrons": {"+2": 0, "+1": 1, "0": 0, "-2": 0}, "capture_of_a_carrier": {"charge_before": -2, "captures": "hole", "zero_phonon_line_eV": 2.78, "relaxation_energy_eV": 0.92, "mean_phonon_energy_meV": null, "huang_rhys_factor": null, "classical_barrier_to_nonradiative_capture_eV": null, "emission_peak_if_radiative_eV": 1.85, "emission_width_at_300_K_eV": 0.54}}, "ground_state": {"method": "r²SCAN", "program": "our DFT code", "energy_above_hull_meV_per_atom": 26, "magnetic_order": "none"}, "notes_on_the_results": {"notes": ["The level (0/−2) takes more than one electron at once (negative U), and there the charge −1 lies 0.46 eV higher.", "At a charge of −2, it has 6 Mg at 2.52 to 2.57 Å and 3 S at 3.00 to 3.02 Å. At a charge of 0, it has 1 S at 2.11 Å and 3 Mg at 2.39 to 2.58 Å, and one S atom has moved 1.2 Å away from it. At a charge of +1, with one unpaired electron and 72% of the atoms' spin on two S, it has 1 S at 2.03 Å, and one S atom has moved 1.1 Å away from it. At a charge of +2, it has 2 S at 2.08 to 2.11 Å and 1 Mg at 2.51 Å, and one Mg atom has moved 1.0 Å away from it.", "From its element at 0 K, whatever else that would form, it costs 0.04 eV less.", "At a charge of −2 the defect can capture a hole from the valence-band top, which frees 2.78 eV. The atoms then rearrange, by 26.6 amu^½ Å in mass-weighted distance, and give 0.92 eV to phonons, so the emission peaks at 1.85 eV. Of that relaxation, 0.17 eV is the correction for the cell's size, mostly for the ions' polarisation beyond it. The motion and its forces are only those within the cell. An atom moves by 1.5 Å or more, so that distance is too long if a like site lies nearer. By the forces that set off that motion, the phonons' mean energy is 29 meV, and so the Huang–Rhys factor is 32. That makes the band 0.39 eV wide at half its height in the cold, and 0.54 eV at 300 K. The two states' parabolas cross 0.93 eV up, which is the classical barrier to capture without light. Any error in HSE06's gap passes into these energies. This capture is at the level (−1/−2), 2.78 eV above the valence-band top and 1.76 eV below the conduction-band bottom. That isn't among the levels above, since the state at a charge of −1 misses being stable by 0.46 eV where it comes nearest. In that state, with one unpaired electron and 82% of the atoms' spin on two S, it has 3 Mg at 2.35 to 2.51 Å and 1 S at 2.73 Å, and one S atom has moved 1.6 Å away from it. One pair of parabolas doesn't describe so long a move, so the phonons' energy, the Huang–Rhys factor and the barrier can't be trusted. The hole is taken from its band's edge, though by this method it first traps itself in this crystal, by 0.32 eV, which would lower the zero-phonon line by as much. In our tests in GaN, this method's emission peaks were 0.15 to 0.9 eV too low.", "At a charge of +4 at least one starting structure didn't settle, or rearranged the whole cell, and is left out.", "With the Fermi level less than 0.56 eV below the conduction-band bottom its energy is below zero, so it would form until it had pushed the Fermi level back.", "The size correction reaches 4.6 eV, so the energy at a charge of +4 and +3 is less sure. By this method, the last hole at a charge of +2 is bound hardly more deeply, if at all, than one that traps itself in the perfect crystal, which gains 0.32 eV with its self-interaction avoided. So it may belong or pass to the host, and that charge may not be stable. Each charge's spin was chosen at a k-point that splits degenerate levels, and in PBEsol unless another came close there, so a higher one may be the true one. Only its likeliest places were calculated, so a lower one may have been missed. Only the nearest neighbours are listed, so longer bonds may be left out. HSE06 often makes so wide a gap too narrow, by a few tenths of an eV or, in the widest, by over 2 eV, so levels may lie further from one edge or both than is given, and one just inside the true gap may be missed. The edges' error also passes into the formation energies of charged states, and of those with a shallow or localised carrier.", "The remaining notes are on the crystal's structure and ground state.", "The crystal lies 26 meV per atom above another structure of this formula, a measured one (COD 9008672) in space group Fm-3m."], "on_the_method": {"known_error": "This sort of defect wasn't checked systematically, but donors' levels deeper than 0.1 eV were 0.4 eV from measured ones on average, and anion vacancies' 0.6 eV; formation energies were 0.5 eV off for Schottky and Frenkel pairs, nearly all in halides, and a like calculation of neutral oxygen vacancies was 0.8 eV off."}}, "run_times": {"this_property": ["Our DFT code, r²SCAN single point (6 atoms, 100 k-points): 4 s on 4 vCPUs (AMD EPYC).", "Our DFT code, HSE06 single point with band energies (6 atoms, 49 k-points, bands at 1 k-point): 17 s on 16 vCPUs (AMD EPYC).", "Our DFT code, r²SCAN single point with band energies (6 atoms, 147 k-points, bands at 4 k-points): 5 s on 4 vCPUs (AMD EPYC).", "Our DFT code, r²SCAN DFPT Γ-point phonons, permittivity and Born charges with their ground state (6 atoms, 100 k-points, further k-points of its own for the field's response): 11 s on 16 vCPUs (AMD EPYC).", "pydefect, finite-size charge corrections, 31 runs: 2 to 3 s each on 4 vCPUs, summing to 67 s.", "Its runs, timed or not, include those on the perfect crystal, and any on an element, but not those behind its hull of competing phases."]}}